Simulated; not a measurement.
{"subject": "rutile GeO₂ with F on 2.08% of the O sites (1.5×10²¹ cm⁻³)", "series": ["Dopants on 2.08% of the O sites of rutile GeO₂ (1.5×10²¹ cm⁻³)", "F on O in rutile GeO₂"], "host": {"name": "rutile GeO₂", "space_group": "P4_2/mnm", "conventional_vectors_ang": {"a": [4.412, 0.0, 0.0], "b": [0.0, 4.412, 0.0], "c": [0.0, 0.0, 2.87]}, "about": "Its lattice was relaxed beforehand in our DFT code, with r²SCAN.", "conduction_edge_at": "Γ", "valence_edge_at": "Γ"}, "cell": {"about": "One neutral dopant in a periodic cell with the undoped lattice, so the dopants form an ordered array, all of them substitutional, with no pairs, clusters or compensating defects. It doesn't show whether so much can be dissolved, or how much of it would be active in a real sample. In particular, one neutral dopant can't form a negative DX centre by taking another's electron.", "formula": "Ge24O47F", "nearest_dopants_apart_ang": 8.8, "vectors_ang": [[0.0, 8.823, 0.0], [-8.823, 0.0, 0.0], [4.412, 4.412, 8.61]]}, "structure": {"method": "r²SCAN in VASP 6.6.1 (our patched build), on a k-mesh of 3×3×3, through Γ, with our own optimiser. PBEsol first relaxed 6 starts with no symmetry in a cell of 72 atoms: the dopant on its site, with its neighbours moved out or in, with a bond broken in either of two ways, and shaken. r²SCAN then relaxed the lowest few there, each with the symmetry that it nearly had, and the best once more with no symmetry and a bond stretched. A form with less symmetry is taken only if it's lower by about 0.03 eV. In r²SCAN, a dopant whose valence differs from the replaced atom's began with a moment, and unless one is given lost it, or was lower without it. A hybrid's own relaxation, which wasn't run, might trap a carrier that this leaves free.", "site": "O site, beside 3 Ge", "point_group": "mm2", "keeps_the_site's_symmetry": true, "dopant's_move_ang": 0.02, "bonds_ang": ["Ge 2.021", "Ge 2.021", "Ge 2.047"], "the_replaced_atom's_bonds_ang": ["Ge 1.878", "Ge 1.878", "Ge 1.908"], "atoms_near_the_dopant_ang": ["F 0.000 0.000 0.000", "Ge 0.948 0.948 1.512", "Ge 0.948 0.948 -1.512", "Ge -1.448 -1.448 0.000", "O 1.712 1.712 0.000", "O -2.176 -0.471 1.411", "O -2.176 -0.471 -1.411", "O -0.471 -2.176 1.411", "O -0.471 -2.176 -1.411", "O -0.463 2.196 1.426", "O 2.196 -0.463 1.426", "O -0.463 2.196 -1.426", "O 2.196 -0.463 -1.426", "O 0.034 0.034 -2.862", "O 0.034 0.034 2.862", "O -2.684 1.735 0.000", "O 1.735 -2.684 0.000", "Ge 3.078 -1.335 0.000", "Ge -1.334 3.078 0.000", "Ge -1.322 -1.322 -2.861", "Ge -1.322 -1.322 2.861", "O 1.760 1.760 -2.919", "O 1.760 1.760 2.919", "O -2.724 -2.724 0.000", "Ge -3.543 0.877 1.434", "Ge -3.543 0.877 -1.434", "Ge 0.877 -3.543 1.434", "Ge 0.877 -3.543 -1.434"]}, "lattice_strain": {"method": "r²SCAN in VASP 6.6.1 (our patched build): the doped cell's stress, less the undoped cell's and corrected for the plane waves' cutoff and the forces left on its atoms, over the host's stiffness. This is the strain that would free the cell, to first order, averaged over the dopant's orientations. It includes the free carriers' own effect. The bands below are at the undoped lattice, and the gap's further change is the undoped host's under this strain, in r²SCAN.", "known_error": "Against measured lattices, for 17 dopants in Si, Ge, diamond, GaAs, GaSb and two oxides, the median error in the strain over the dopants' density was 0.25 Å³, or 9%, with every sign right, which passed our check. In those oxides, Nb's in SrTiO₃ was 1% too large, and Sn's in In₂O₃ 37% too small. It has no layered host.", "mean_linear_strain_percent": 0.441, "by_axis_percent": {"across c": 0.401, "along c": 0.52}, "linear_strain_over_the_dopants'_density_ang3": 2.96, "gap's_further_change_eV": -0.187}, "bands": {"method": "Each method is a self-consistent run in VASP 6.6.1 (our patched build) on the structure above, with a Gaussian smearing of 0.08 eV and no spin–orbit coupling. Our own script unfolds its orbitals by projecting them on the host's Bloch states. A doped cell's band edge is where most of the weight of the host's edge state has gone, so the dopant's own states may lie in the gap beyond it. Where the dopant splits degenerate states, an edge or valley is the mean of those that fold onto one k-point of the cell. Changes are from the same cell with no dopant, and an edge's own shift is against the mean potential at the cores of the host's atoms beyond the dopant's neighbours. A share on an atom is that of the weight within all the atoms' spheres. Carriers count as free where over half of their orbital (or 35%, if that gives a whole number of them) lies on the host's few states nearest the edge, or nearly all on its nearest dozen, and the edge itself holds some. Two filled orbitals that share one such state evenly count as one. The plane waves reach 430 eV, with the PAW files F, Ge_d_GW and O_GW. The undoped host's Fermi surface for that many carriers comes from fine k-meshes of its primitive cell, in the same method, at 0 K, and gives the rigid bands' values. The unfolded band's shift and slope at one pair of k-points then give the values with the dopant, and those with the same carriers in a uniform background in its place. Those points lie away from the array's Bragg planes, on HSE06's surface for the nearest of 0.5, 1, 2 or 3 carriers in the cell. An ordered array also slows an orbital just by mixing in the host's states that it folds nearby, as a random alloy wouldn't. So the slope is divided by that which the same mixture of up to 14 of the nearest would have in the rigid bands. The Fermi level and the edges keep the array's repulsion between those states, except among nearly level ones, whose mean is taken. The optical mass is ne²/ε₀ωp², with ωp unscreened, so a measured plasma edge lies lower by about √ε∞. It has no enhancement by phonons. None of these functionals has the carriers' dynamical screening, which narrows a real doped crystal's gap, and only the hybrid has part of their exchange. The absorption edge is the lowest vertical transition that the carriers don't block, whether or not it's allowed, with no excitons or band tails. The band that holds no carriers is taken to shift as its edge does. The array folds host states near the conduction edge onto each other, and the dopant's self-consistent potential mixes them. The scattering potential is the root-mean-square matrix element between those that first become nearly level, about 1.54 eV from the edge and 0.73 Å⁻¹ apart, times the cell's volume. Where a second band is nearly level at the same wavevector, the mean includes the element with it too, which may be zero by symmetry. In the Born approximation the rate of scattering between them goes as its square. It isn't a mobility, and says nothing of scattering between other states. It's left out where the dopant mixes them strongly with further levels.", "known_error": "The masses missed our check against measured plasma energies: for 10 pairs of host and dopant, HSE06's median error was 32%, and the meta-GGAs' 19 to 34%. In HSE06, Mo in In₂O₃ got no mass, and counts as a miss. P in Ge was within 1%, Sn in In₂O₃ about 10% too light, C in GaAs 45% too heavy, and Nb in SrTiO₃ 65% too light. Two labs' masses for Al in ZnO themselves differ by a factor of 1.8. The rise of the absorption edge, or of the Fermi level over the valence edge, missed our check: for 10 donors in oxides and GaN, HSE06's was always above the measured one, by a median of 0.24 eV, or 82%, and the meta-GGAs' by 0.23 to 0.29 eV. It had the right order in 39 of the 41 pairs of one lab's samples that differ by over 0.05 eV. The gap's narrowing by carriers missed our check: for Si in β-Ga₂O₃ and Zn in GaAs, HSE06 gave only about 12% of that inferred from measurements, and the meta-GGAs about 5%. In our tests on F in ZnO and Al in Si, a cutoff of 620 eV with finer grids moved the meta-GGAs' change of gap, Fermi level and mass by at most 1%. For Al in 54 atoms of Si, a finer k-mesh moved HSE06's by 3%, 1% and under 1%. The array's shape matters. For 147 dopants in two shapes of cell, scaled to one concentration, r²SCAN's change of gap differed by a median of 0.012 eV (28% of it), and for one in ten by over 0.04 eV, or more than its own size. Between two shapes of cell, for 120 donors and acceptors in r²SCAN, the dopant's effect on the Fermi level differed by a median of 0.006 eV (2% of its depth), and for one in ten by over 0.04 eV (9%). Its effect on the mass differed by under 4% of the mass for nine in ten.", "HSE06, a screened hybrid": {"k_mesh": "2×2×2, shifted off Γ", "spin": "It was run without spin.", "outcome": "Each dopant gives 1 free electron to the host's conduction band, or 1.5×10²¹ cm⁻³.", "undoped_gap_eV": 3.72, "gap_change_eV": -0.197, "conduction_edge": {"shift_eV": -0.26, "weight_kept_percent": 99, "on_the_dopant_percent": 0.5}, "valence_edge": {"shift_eV": -0.063, "weight_kept_percent": 98, "on_the_dopant_percent": 0.2}, "free_electrons": {"with_the_dopant": {"fermi_level_above_the_conduction_edge_eV": 1.323, "fermi_level_above_the_valence_edge_eV": 4.846, "absorption_edge's_rise_eV": 1.363, "optical_mass_in_electron_masses": 0.461, "unscreened_plasma_energy_eV": 2.11}, "undoped_in_a_uniform_background": {"gap_change_eV": -0.132, "fermi_level_above_the_conduction_edge_eV": 1.353, "absorption_edge's_rise_eV": 1.459, "optical_mass_in_electron_masses": 0.455, "unscreened_plasma_energy_eV": 2.13}, "undoped_with_rigid_bands": {"fermi_level_above_the_conduction_edge_eV": 1.302, "absorption_edge's_rise_eV": 1.54, "optical_mass_in_electron_masses": 0.47, "optical_mass_by_axis": {"across c": 0.51, "along c": 0.407}, "unscreened_plasma_energy_eV": 2.09, "states_at_the_fermi_level_per_eV_cm3": 2.2e+21}}, "band_at_the_fermi_surface": {"slope_over_the_undoped_band's": 1.02, "with_only_the_seven_nearest_put_down_to_the_array": 1.02, "with_the_array's_own_slowing": 1.0, "weight_kept_percent": 97, "on_the_dopant_percent": 1.0, "mostly_in_its_shell": "p", "on_the_replaced_atom_when_undoped_percent": 0.9}, "scattering_potential_for_electrons_eV_ang3": 30.0}, "r²SCAN, a meta-GGA": {"k_mesh": "4×4×4, shifted off Γ", "spin": "It was run without spin.", "outcome": "Each dopant gives 1 free electron to the host's conduction band, or 1.5×10²¹ cm⁻³.", "undoped_gap_eV": 2.453, "gap_change_eV": -0.061, "conduction_edge": {"shift_eV": -0.122, "weight_kept_percent": 99, "on_the_dopant_percent": 0.5}, "valence_edge": {"shift_eV": -0.06, "weight_kept_percent": 98, "on_the_dopant_percent": 0.2}, "free_electrons": {"with_the_dopant": {"fermi_level_above_the_conduction_edge_eV": 1.261, "fermi_level_above_the_valence_edge_eV": 3.653, "absorption_edge's_rise_eV": 1.433, "optical_mass_in_electron_masses": 0.498, "unscreened_plasma_energy_eV": 2.03}, "undoped_in_a_uniform_background": {"gap_change_eV": 0.002, "fermi_level_above_the_conduction_edge_eV": 1.288, "absorption_edge's_rise_eV": 1.524, "optical_mass_in_electron_masses": 0.491, "unscreened_plasma_energy_eV": 2.05}, "undoped_with_rigid_bands": {"fermi_level_above_the_conduction_edge_eV": 1.286, "absorption_edge's_rise_eV": 1.52, "optical_mass_in_electron_masses": 0.491, "optical_mass_by_axis": {"across c": 0.529, "along c": 0.429}, "unscreened_plasma_energy_eV": 2.05, "states_at_the_fermi_level_per_eV_cm3": 2.3e+21}, "rigid_bands'_change_with_spin_orbit_coupling": {"fermi_level's_depth_eV": 0.0, "optical_mass_percent": 0}}, "band_at_the_fermi_surface": {"slope_over_the_undoped_band's": 0.99, "with_only_the_seven_nearest_put_down_to_the_array": 0.98, "with_the_array's_own_slowing": 0.97, "weight_kept_percent": 97, "on_the_dopant_percent": 1.0, "mostly_in_its_shell": "p", "on_the_replaced_atom_when_undoped_percent": 0.9}, "scattering_potential_for_electrons_eV_ang3": 25.0}, "TASK, a meta-GGA made for band gaps": {"k_mesh": "4×4×4, shifted off Γ", "spin": "It was run without spin.", "outcome": "Each dopant gives 1 free electron to the host's conduction band, or 1.5×10²¹ cm⁻³.", "undoped_gap_eV": 3.386, "gap_change_eV": -0.074, "conduction_edge": {"shift_eV": -0.137, "weight_kept_percent": 99, "on_the_dopant_percent": 0.5}, "valence_edge": {"shift_eV": -0.063, "weight_kept_percent": 98, "on_the_dopant_percent": 0.2}, "free_electrons": {"with_the_dopant": {"fermi_level_above_the_conduction_edge_eV": 1.189, "fermi_level_above_the_valence_edge_eV": 4.501, "absorption_edge's_rise_eV": 1.357, "optical_mass_in_electron_masses": 0.506, "unscreened_plasma_energy_eV": 2.02}, "undoped_in_a_uniform_background": {"gap_change_eV": -0.013, "fermi_level_above_the_conduction_edge_eV": 1.218, "absorption_edge's_rise_eV": 1.447, "optical_mass_in_electron_masses": 0.499, "unscreened_plasma_energy_eV": 2.03}, "undoped_with_rigid_bands": {"fermi_level_above_the_conduction_edge_eV": 1.215, "absorption_edge's_rise_eV": 1.457, "optical_mass_in_electron_masses": 0.5, "optical_mass_by_axis": {"across c": 0.533, "along c": 0.444}, "unscreened_plasma_energy_eV": 2.03, "states_at_the_fermi_level_per_eV_cm3": 2.4e+21}}, "band_at_the_fermi_surface": {"slope_over_the_undoped_band's": 0.99, "with_only_the_seven_nearest_put_down_to_the_array": 0.98, "with_the_array's_own_slowing": 0.97, "weight_kept_percent": 97, "on_the_dopant_percent": 1.0, "mostly_in_its_shell": "p", "on_the_replaced_atom_when_undoped_percent": 0.9}, "scattering_potential_for_electrons_eV_ang3": 26.0}, "LAK, a meta-GGA made for gaps and bonding": {"k_mesh": "4×4×4, shifted off Γ", "spin": "It was run without spin.", "outcome": "Each dopant gives 1 free electron to the host's conduction band, or 1.5×10²¹ cm⁻³.", "undoped_gap_eV": 2.87, "gap_change_eV": -0.067, "conduction_edge": {"shift_eV": -0.126, "weight_kept_percent": 99, "on_the_dopant_percent": 0.6}, "valence_edge": {"shift_eV": -0.059, "weight_kept_percent": 98, "on_the_dopant_percent": 0.2}, "free_electrons": {"with_the_dopant": {"fermi_level_above_the_conduction_edge_eV": 1.236, "fermi_level_above_the_valence_edge_eV": 4.039, "absorption_edge's_rise_eV": 1.405, "optical_mass_in_electron_masses": 0.497, "unscreened_plasma_energy_eV": 2.03}, "undoped_in_a_uniform_background": {"gap_change_eV": 0.005, "fermi_level_above_the_conduction_edge_eV": 1.265, "absorption_edge's_rise_eV": 1.506, "optical_mass_in_electron_masses": 0.489, "unscreened_plasma_energy_eV": 2.05}, "undoped_with_rigid_bands": {"fermi_level_above_the_conduction_edge_eV": 1.263, "absorption_edge's_rise_eV": 1.499, "optical_mass_in_electron_masses": 0.489, "optical_mass_by_axis": {"across c": 0.527, "along c": 0.429}, "unscreened_plasma_energy_eV": 2.05, "states_at_the_fermi_level_per_eV_cm3": 2.3e+21}}, "band_at_the_fermi_surface": {"slope_over_the_undoped_band's": 0.99, "with_only_the_seven_nearest_put_down_to_the_array": 0.98, "with_the_array's_own_slowing": 0.96, "weight_kept_percent": 97, "on_the_dopant_percent": 1.0, "mostly_in_its_shell": "p", "on_the_replaced_atom_when_undoped_percent": 0.9}, "scattering_potential_for_electrons_eV_ang3": 29.0}, "agreement": "The methods agree on the number of free carriers. At the undoped lattice the gap narrows in HSE06, r²SCAN, TASK and LAK. Against the rigid bands', the optical mass changes by no more than 8% in HSE06, r²SCAN, TASK and LAK."}, "run_times": ["PBEsol relaxation of a doped cell in VASP, 6 runs (72 atoms): 393 to 658 s each on 8 vCPUs (AMD EPYC, Intel Xeon).", "r²SCAN relaxation of a doped cell in VASP, 2 runs (72 atoms): 1,212 to 2,268 s each on 32 vCPUs (Intel Xeon).", "r²SCAN bands of the doped cell in VASP (72 atoms): 658 s on 32 vCPUs (AMD EPYC).", "r²SCAN stress of the doped cell in VASP (72 atoms): 818 s on 32 vCPUs (AMD EPYC).", "r²SCAN stress of the undoped cell in VASP (72 atoms): 632 s on 32 vCPUs (Intel Xeon).", "r²SCAN bands of the undoped cell in VASP (72 atoms): 678 s on 32 vCPUs (AMD EPYC).", "r²SCAN bands of the undoped cell with carriers in a uniform background in VASP (72 atoms): 551 s on 32 vCPUs (Intel Xeon).", "TASK bands of the doped cell in VASP (72 atoms): 723 s on 32 vCPUs (AMD EPYC).", "TASK bands of the undoped cell in VASP (72 atoms): 548 s on 32 vCPUs (AMD EPYC).", "TASK bands of the undoped cell with carriers in a uniform background in VASP (72 atoms): 498 s on 32 vCPUs (AMD EPYC).", "LAK bands of the doped cell in VASP (72 atoms): 938 s on 32 vCPUs (AMD EPYC).", "LAK bands of the undoped cell in VASP (72 atoms): 404 s on 32 vCPUs (AMD EPYC).", "LAK bands of the undoped cell with carriers in a uniform background in VASP (72 atoms): 427 s on 32 vCPUs (Intel Xeon).", "HSE06 bands of the doped cell in VASP (72 atoms): 4,457 s on 32 vCPUs (AMD EPYC).", "HSE06 bands of the undoped cell in VASP (72 atoms): 4,300 s on 32 vCPUs (Intel Xeon).", "HSE06 bands of the undoped cell with carriers in a uniform background in VASP (72 atoms): 5,353 s on 32 vCPUs (AMD EPYC)."]}